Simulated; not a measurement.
{"step": "SiFI2* → SiI2* + F*", "face": "NbSi₂(10-12)", "about": "Part of a network of reactions for the thermal atomic layer deposition of NbSi2 on itself. The slab was cut from the crystal at rev-vdW-DF2's lattice (a = 4.810, c = 6.607 Å), and is 7.6 Å thick, with its lowest 52% of atoms held and Si outermost. In rev-vdW-DF2 it had the lowest surface energy, by only 1 to 3%, of 24 endings of 6 low-index faces that aren't polar, each in its smallest cell, at chemical potentials midway between those of the film's equilibria with its two neighbouring solids. In rev-vdW-DF2's tests of this slab with Cl, CO and an adatom, a finer k-mesh than the energies' moved an energy of adsorption by up to 0.006 eV (0.5%), a wider cell (where the site was the same) by 0.01 eV (1.0%), and more held layers by 0.03 eV (2.5%), where the percentages are of those energies' mean size.", "method": "Plane-wave PAW DFT in our DFT code. rev-vdW-DF2 made the structures and vibrations, from starts that learned potentials proposed, and r²SCAN+rVV10, optB88-vdW and RPBE are single points on those structures. optB88-vdW is close kin to rev-vdW-DF2, so their agreement shows little, and RPBE has no dispersion, so it binds large fragments too weakly. A star marks what is adsorbed. Each fragment is alone in its cell on a clean face, where a film that grows is crowded and rough. Energies are electronic, with no zero-point energy unless they say so. The slab is Nb27Si60, with its lowest 45 atoms held, in a cell of 1.53 nm² by 25 Å, with a dipole correction. Its k-mesh is 2×2 shifted for structures and 3×3 shifted for energies, which are extrapolated from a Gaussian smearing of 0.2 eV. Each energy had a search for lower electronic states. rev-vdW-DF2's also tested for a magnet, and the other methods have spin only where it found one. Wavenumbers are with the slab held still, so by the reduced mass the stretch of a bond to one of its atoms is too low, by up to about half where that atom is much the lighter. Reactants and products are each at their lowest found, and apart, from runs that aren't among those timed here. Atoms count as bonded within 1.22 times the sum of their covalent radii plus 0.1 Å, and hollows of different stacking aren't told apart.", "search": "The learned potential PET-MAD began 18 scans and 40 guesses with the bonds half made, and refined the lowest, which it also tried at 24 other places. Another learned potential climbed from 32 copies of the lowest tops. DFT tried 3 of the lowest paths, and a lower one may exist. Moves between sites and conformers are taken to be faster than the step. One calculator jumped between all these structures, which is the likely cause of any warning on its trajectory's energy.", "known_errors": ["Against 15 barriers of small molecules on Ru, Rh, Ir and NiAl, derived from measurements (three are those of functionals that match molecular beams, one of them RPBE), the mean absolute error was 0.41 eV (46% of the mean size) in rev-vdW-DF2, 0.50 (55%) in r²SCAN+rVV10, 0.35 (39%) in optB88-vdW and 0.16 (18%) in RPBE. On average rev-vdW-DF2 put the 7 from the gas 0.56 eV (77%) too low, the 5 splittings on the surface 0.29 eV (31%) too low and the 3 recombinations 0.28 eV (22%) too high. In rev-vdW-DF2, 29 differences between them of over 0.2 eV (0.87 on average) were 58% off, and 86% had the right sign. So rev-vdW-DF2 missed our pass mark (0.2 eV and 25%, with differences under 50% off and 85% right in sign). RPBE met it. Trends between faces are barely tested. No measured case had a halogen, a precursor or a large ligand, or was on Mo or a silicide.", "A random 162 steps were searched again on PET-MAD alone, about three times as hard and from another seed. In rev-vdW-DF2 its top was over 0.1 eV lower (about 14% of a typical barrier) in 24, and that much higher in 11. Only 10 of the lower ones were converged saddles that lead to the products, and those were at most 0.5 eV lower.", "As a test of the program alone, VASP made r²SCAN+rVV10 single points on the same structures for 1099 steps of smaller fragments without spin. Its barriers differed from our DFT code's by a mean 0.004 eV (0.6% of their mean size), and by at most 0.03."], "outcome": "The top is a saddle that was converged on DFT's forces, with a negative curvature along its mode. DFT relaxations from its two sides gave the structures before and after it. Those could stop at 0.05 eV/Å, so either may be a shelf and no true minimum.", "top_above_the_reactants_eV": {"rev-vdW-DF2": 0.59, "r²SCAN+rVV10": 0.65, "optB88-vdW": 0.6, "RPBE": 0.58, "range": "0.07 eV, 12% of their mean size (0.06 eV without RPBE)"}, "reaction_energy_eV": {"rev-vdW-DF2": 0.1, "r²SCAN+rVV10": -0.17, "optB88-vdW": 0.17, "RPBE": 0.15, "range": "0.34 eV, 231% of their mean size (0.34 eV without RPBE)", "signs": "differ"}, "rates": {"about": "By transition-state theory, at kT/h over the highest in free energy of the top and the two sides, with no tunnelling, diffusion or count of equivalent paths. Where two fragments meet, a constant is per site, and is to be multiplied by both coverages. The adsorbate's atoms vibrate harmonically on a rigid slab, with imaginary modes and those under 50 cm⁻¹ raised to that, which understates the entropy of what is loosely bound.", "°C": [200, 300, 400], "forward": {"rev-vdW-DF2_zero_point_change_to_the_top_eV": -0.03, "rev-vdW-DF2_prefactor_over_the_top_at_300_°C_per_s": "3.5e+12", "log10_rate_constant_per_s": {"rev-vdW-DF2": [6.5, 7.6, 8.3], "r²SCAN+rVV10": [5.9, 7.1, 7.9], "optB88-vdW": [6.4, 7.5, 8.3], "RPBE": [6.6, 7.7, 8.4], "range": [0.7, 0.6, 0.5], "range_without_RPBE": [0.6, 0.5, 0.4]}}, "backward": {"rev-vdW-DF2_zero_point_change_to_the_top_eV": -0.01, "rev-vdW-DF2_prefactor_over_the_top_at_300_°C_per_s": "6.0e+12", "log10_rate_constant_per_s": {"rev-vdW-DF2": [7.6, 8.5, 9.2], "r²SCAN+rVV10": [4.1, 5.7, 6.7], "optB88-vdW": [8.3, 9.1, 9.7], "RPBE": [8.3, 9.1, 9.7], "range": [4.2, 3.4, 3.0], "range_without_RPBE": [4.2, 3.4, 3.0]}}}, "in_rev-vdW-DF2": {"apart": {"SiFI2*": "Si to 1 Nb; I to 1 Nb and 1 Si", "F*": "F to 1 Nb and 1 Si", "SiI2*": "I to 1 Nb; Si to 1 Nb and 3 Si"}, "along_the_path": {"before": {"eV_against_the_top_on_the_structures_mesh": -0.57, "parting_F1–Si2_Å": 1.62, "bonded": "Si to 1 Nb; I to 1 Nb and 1 Si"}, "top": {"eV_against_the_top_on_the_structures_mesh": 0.0, "parting_F1–Si2_Å": 2.16, "bonded": "F to 1 Si; Si to 1 Nb and 2 Si; I to 1 Nb"}, "after": {"eV_against_the_top_on_the_structures_mesh": -0.16, "parting_F1–Si2_Å": 3.01, "bonded": "F to 1 Si; Si to 1 Nb and 1 Si; I to 1 Nb"}}, "at_the_top": {"bonds_to_the_slab_Å": {"F1–Si(s)": [1.76], "Si2–Nb(s)": [2.48], "Si2–Si(s)": [2.92, 2.93], "I4–Nb(s)": [3.15]}, "own_bonds_Å": {"F1–Si2": 2.16, "Si2–I3": 2.47, "Si2–I4": 2.59}, "bader_charge_e": -0.83, "bader_charges_e": {"F1": -0.89, "Si2": 0.85, "I3": -0.42, "I4": -0.37}, "work_function_eV": {"clean": 4.98, "with_it": 4.86}, "d_band_centre_of_the_bonded_atoms_when_clean_eV": 0.62, "largest_move_of_a_slab_atom_Å": 0.16, "wavenumbers_cm-1": "153i 25 30 41 62 66 107 126 175 280 397 432", "structure_Å": "F1 0.00 0.00 1.78; Si2 1.69 1.33 1.60; I3 2.65 0.78 3.81; I4 0.25 3.45 1.99; Si(s) -0.14 -0.32 0.05; Nb(s) 2.23 0.88 -0.79; Si(s) 3.21 3.27 0.01; Nb(s) 0.78 3.79 -1.10"}}, "doubts": ["Some of these results are doubtful; see the notes after them."], "notes_on_the_results": {"doubts": ["SiI2* moves distant atoms of the slab by up to 0.8 Å, so its energy may include a change of the face itself."]}, "run_times": ["a search for a fragment's poses with the learned potential PET-MAD (91 atoms): 465 s on 16 vCPUs (AMD EPYC).", "a search for a step's saddles with the learned potential PET-MAD (91 atoms): 1,308 s on 16 vCPUs (AMD EPYC).", "rev-vdW-DF2 search for a saddle and its ends in our DFT code, with the learned potential PET-MAD choosing the steps, 2 runs (91 atoms): 345 to 716 s each on 16 vCPUs (AMD EPYC, Intel Xeon).", "rev-vdW-DF2 relaxation of a slab in our DFT code (87 atoms): 33 s on 16 vCPUs (AMD EPYC).", "rev-vdW-DF2 single point on a slab in our DFT code, with a search for lower electronic states, 3 runs (87 to 91 atoms): 16 to 861 s each on 16 vCPUs (AMD EPYC, Intel Xeon).", "r²SCAN+rVV10 single point on a slab in our DFT code, with a search for lower electronic states, 2 runs (87 to 91 atoms): 89 to 268 s each on 16 vCPUs (AMD EPYC, Intel Xeon).", "optB88-vdW single point on a slab in our DFT code, with a search for lower electronic states, 2 runs (87 to 91 atoms): 48 to 62 s each on 16 vCPUs (AMD EPYC, Intel Xeon).", "RPBE single point on a slab in our DFT code, with a search for lower electronic states, 2 runs (87 to 91 atoms): 24 to 52 s each on 16 vCPUs (AMD EPYC).", "searches for saddles and their ends with a learned potential, and not DFT (91 atoms): 19 s on one shared H100.", "rev-vdW-DF2 force constants of an adsorbate by finite differences in our DFT code (91 atoms): 473 s on 16 vCPUs (Intel Xeon)."]}